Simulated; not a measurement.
{"formula": "SrMg2As2", "space_group": "P-3m1", "property": "point defect", "of": {"defect": "C on As's site"}, "method": {"name": "HSE06 supercell at one k-point, with the atoms held where r²SCAN+rVV10 left them after a search in PBEsol, and corrected for its size", "program": "VASP 6.6.1, with our DFT code for the band gap and the permittivities, and pydefect 0.10.1 for the correction", "known_error": "Only two deep acceptors' levels were checked, which were 0.06 and 0.13 eV deeper than measured; it binds localised holes less deeply than our study in r²SCAN, by up to 2 eV in the widest gaps."}, "notes": ["Charges from +1 to −1 were calculated, in a supercell of 50 atoms whose images lie 10.6 Å apart. There, at one mean-value k-point, away from Γ, VASP relaxed nine defect structures with PBEsol, and then, with r²SCAN+rVV10, the best at each charge that the defect held. A relaxation stops, often at its first step in the second functional, once it is predicted to gain under 4 meV more in the first or 8 meV in the second, and that gain is counted. One that runs out of steps may have up to 50 meV left. The size correction (after Kumagai and Oba) uses a static permittivity of 12.4 to 14.2 by axis.", "Only the nearest neighbours are listed, so longer bonds may be left out.", "The remaining notes are on the crystal's structure and ground state.", "The gap in r²SCAN+rVV10 is typically 20 to 30% too narrow, by our tests."], "values": {"host_band_gap_eV": 1.95, "stable_charges": [0, -1], "further_charges_may_be_stable": true, "transition_levels": [{"charges": "0/-1", "above_valence_band_eV": 0.45, "below_conduction_band_eV": 1.5}]}, "structure": {"cell": {"a": 4.401, "c": 7.385}, "sites": [["Sr", "1a", 0, 0, 0], ["Mg", "2d", "1/3", "2/3", 0.3715], ["As", "2d", "1/3", "2/3", 0.738]], "relaxed_in": "r²SCAN+rVV10", "starting_structure": "a calculated one from the Materials Project"}, "ground_state": {"method": "r²SCAN+rVV10", "program": "our DFT code", "energy_above_hull_meV_per_atom": 0, "magnetic_order": "none"}, "notes_on_the_results": {"notes": ["VASP then ran HSE06 on four of the defect's structures and on the perfect cell, with the atoms held. Those are the states that were stable in r²SCAN or might become so, and the hybrid hasn't tested any other charge. The valence-band top is the perfect cell's highest level, moved by r²SCAN's step from its k-point to the true top, and the gap of 2.0 eV is HSE06's by our DFT code.", "As the Fermi level rises through the gap, the defect's charge goes from 0 to −1. (0/−1) lies 0.45 eV above the valence-band top and 1.50 eV below the conduction-band bottom. No positive state was found to be stable in the gap (but no starting structure put a second hole into the first one's distortion).", "Counting from the valence-band top, the study from r²SCAN+rVV10's energies, in the same gap, has (0/−1) at 0.51 eV. That study's energy at a charge of 0 isn't plain r²SCAN's, whose self-interaction tends to spread a carrier. The trapped hole's energy is taken from its orbital, as calculated in the same structure without that carrier.", "At a charge of −1, it has 4 Mg at 2.25 to 2.39 Å and 3 Sr at 3.17 Å, where As had 4 Mg at 2.67 to 2.71 Å and 3 Sr at 3.19 Å. At a charge of 0, with one unpaired electron and 65% of the atoms' spin on one C, it has 4 Mg at 2.29 to 2.40 Å and 2 Sr at 3.37 Å, where As had 4 Mg at 2.67 to 2.71 Å and 3 Sr at 3.19 Å (of which 1 Sr is now 3.43 Å away), and lies 0.3 Å off the site.", "With self-interaction taken out, the study in r²SCAN traps a hole 0.51 eV from the valence-band top, at a charge of 0. Methods can differ by half an eV or more on such a carrier, even on one structure."]}, "run_times": {"this_property": ["Our DFT code, r²SCAN single point, 2 runs (5 atoms): 6 s (75 k-points) and 7 s (375 k-points) on 4 vCPUs (AMD EPYC).", "Our DFT code, r²SCAN single point with band energies, 2 runs (5 atoms, 75 k-points): 7 s (bands at 25 k-points) and 9 s (bands at 69 k-points) on 4 vCPUs (AMD EPYC).", "Our DFT code, HSE06 single point with band energies (5 atoms, 75 k-points, bands at 4 k-points): 20 s on 16 vCPUs (AMD EPYC).", "Our DFT code, r²SCAN single point with band energies (5 atoms, 196 k-points, bands at 4 k-points): 6 s on 4 vCPUs (AMD EPYC).", "Our DFT code, r²SCAN DFPT Γ-point phonons, permittivity and Born charges with their ground state (5 atoms, 144 k-points, 320-point k-mesh for the density and further k-points of its own for the field's response): 20 s on 16 vCPUs (AMD EPYC).", "pydefect, finite-size charge corrections, 16 runs: 2 to 3 s each on 4 vCPUs, summing to 37 s.", "Its runs, timed or not, include those on the perfect crystal, and the semilocal search for the defect's structures."]}}